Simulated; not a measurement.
{"formula": "Fe3O4", "space_group": "Fd-3m", "property": "the optical frequencies, with the atoms that move in each", "method": {"name": "lattice dynamics at Γ, starting from the crystal as relaxed in PBE", "program": "our DFT code", "run_in": "PBE", "as_run": ["Our DFT code calculated the vibrations at Γ by perturbation theory in PBE, for the relaxed crystal, in its magnetic order."], "in_general": "The harmonic frequencies at the zone centre of the primitive cell are calculated in the ground state's own method and magnetic order, for a metal or an insulator. They leave out the longitudinal shift, anharmonicity and the rest of the zone, so they can't show that a crystal is stable. Against 15 or more crystals' measurements, r²SCAN's and HSE06's highest frequency was typically 2 or 3% off, more if soft. Our DFT code gives the force constants, or VASP the forces on displaced atoms, from which our own scripts take them. The scripts impose the crystal's symmetry and the acoustic sum rule, and find the modes.", "caveats": ["The ground state's runs didn't search the filling of the open d or f shell, so a state of lower energy, perhaps with a gap, may have been missed."]}, "notes": ["Our DFT code calculated the vibrations at Γ by perturbation theory in PBE, for the relaxed crystal, in its magnetic order."], "values": {"lowest_optical_vibration_at_Γ_in_cm⁻¹": 135, "highest_vibration_at_Γ_without_the_longitudinal_shift_in_cm⁻¹": 599}, "structure": {"origin_choice": 2, "cell": {"a": 8.387}, "sites": [["Fe", "8a", 0.125, 0.125, 0.125], ["Fe", "16d", 0.5, 0.5, 0.5], ["O", "32e", 0.2545, 0.2545, 0.2545]], "relaxed_in": "PBE", "starting_structure": "a measured one from the Crystallography Open Database"}, "notes_on_the_results": {"notes": ["Optical vibrations at Γ in cm⁻¹, each with the element that has the largest share of its kinetic energy: 135 (×3, 93% Fe), 160 (×3, 89% Fe), 172 (×2, 99% Fe), 195 (×3, 77% Fe), 254 (×2, 100% O), 262 (×3, 100% O), 282 (97% Fe), 308 (×3, 74% O), 322 (×3, 100% Fe), 339 (×3, 93% O), 399 (×3, 90% O), 418 (×2, 99% O), 517 (×3, 88% O), 532 (×3, 87% O), 590 (100% O), 599 (97% O).", "Each element's frequency in cm⁻¹, if one of its atoms moved in every primitive cell, all in step, with the other atoms held, as a root mean square over sites and directions: Fe 239 and O 399. The root mean square of all the frequencies at Γ, with the three acoustic ones as zero, is 340 cm⁻¹."]}, "run_times": {"this_calculation": ["Our DFT code, PBE DFPT Γ-point phonons with their ground state (14 atoms, 9×9×9 k-mesh, spin-polarised): 4.8 min on 16 vCPUs (AMD EPYC)."]}}